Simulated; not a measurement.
{"formula": "Pd2Be", "space_group": "I4/mmm", "property": "surface energy and work function", "of": {"face": "(1 0 1)", "termination": "Pd, with Be at 0.95 Å beneath it as cut"}, "method": {"name": "r²SCAN on a slab", "program": "dft", "known_error": "In our r²SCAN tests, work functions were 0.2 eV too low on average and up to 0.7 (37 faces of 16 crystals), and five elements' mean surface energies within 21% of measurement; compounds' are untested."}, "notes": ["The surface stress is rough: in our test on one face of a metal, it went from 0.8 to 1.9 N/m with the mesh and the thickness.", "The cut breaks 35.7 Pd–Pd (2.75 to 2.85 Å), 28.6 Pd–Be (2.40 Å) and 7.1 Be–Be (2.75 Å) bonds per nm², for the two new faces together.", "The slab is bare and stoichiometric. A learned potential (PET-OMat) chose its cut and starting positions, from which r²SCAN relaxed it. A reconstruction may have been missed, and no other thickness was tried."], "caution": "The crystal's structure or ground state is in some doubt; see the notes after the results.", "structure": {"cell": {"a": 2.754, "c": 9.789}, "sites": [["Pd", "4e", 0, 0, 0.3563], ["Be", "2a", 0, 0, 0]], "relaxed_in": "r²SCAN", "starting_structure": "a calculated one from the Materials Project", "slab": {"atoms": 18, "thickness_A": 15.9, "surface_cell": {"a": 2.75, "b": 5.27, "gamma": 105.2}}}, "values": {"surface_energy_J_per_m2": 1.93, "work_function_eV": 4.39, "tensile_surface_stress_averaged_over_directions_N_per_m": 1.5, "outer_atoms_move_out_from_slab_middle_A": {"Pd": -0.1}}, "ground_state": {"method": "r²SCAN", "program": "dft", "energy_above_hull_meV_per_atom": 0, "magnetic_order": "none"}, "notes_on_the_results": {"notes": ["Another cut of this face gives 1.91 J/m².", "The remaining notes are on the crystal's structure and ground state.", "Learned potentials relaxed some other structures of this formula and put them higher, and DFT didn't calculate them, so one may still be lower."]}, "run_times": {"this_property": ["The learned potential PET-OMat, first guess at the structure, which DFT may not use (3 atoms): 8 s on 4 vCPUs (AMD EPYC).", "The learned potential PET-OMat, screening and relaxations of candidate slabs, 3 runs (at most 112 atoms): from 21 s (1 face) to 87 s (13 faces) on 16 vCPUs, summing to 2.1 min.", "r²SCAN relaxation in a fixed cell (9 atoms, 196 k-points, cell with vacuum, 3 steps): 16 s on 4 vCPUs (AMD EPYC).", "r²SCAN relaxation in a fixed cell, 3 runs (cell with vacuum): from 24 s (18 atoms, 98 k-points, 4 steps) to 53 s (36 atoms, 56 k-points, 3 steps) on 16 vCPUs (AMD EPYC), summing to 1.8 min.", "r²SCAN single point, 5 runs: from 20 s (9 atoms, 400 k-points, cell with vacuum) to 45 s (6 atoms, 3,000 k-points) on 4 vCPUs (AMD EPYC), summing to 3.0 min.", "r²SCAN single point, 3 runs (cell with vacuum): from 32 s (21 atoms, 180 k-points) to 68 s (36 atoms, 120 k-points) on 16 vCPUs (AMD EPYC), summing to 2.3 min.", "Together these used 1.9 vCPU-hours.", "These runs were for 4 cuts of its faces together."]}}